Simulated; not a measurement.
{"formula": "TiOs", "space_group": "Pm-3m", "property": "an error bar on a formation energy", "method": {"name": "BEEF-vdW's ensemble, starting from the crystal as relaxed in r²SCAN", "program": "VASP 6.6.1", "settings": {"compare": "elements"}, "run_in": "BEEF-vdW", "as_run": ["Energies in BEEF-vdW, by VASP. Each spread is one standard deviation over its ensemble of functionals, with the structures and densities held.", "The crystal was relaxed again in BEEF-vdW, without spin, as its ground state had no moments, and its volume grew by 1.6%."], "by_quantity": ["formation energy: BEEF-vdW, with its ensemble's spread"], "in_general": "The crystal, its elements and competing phases are relaxed in BEEF-vdW, a trained functional with an ensemble of variants (Wellendorff et al., 2012). Of our 124 nonmagnetic compounds, 65% had a measured enthalpy within one spread. BEEF-vdW's formation enthalpies were 0.18 eV per atom too shallow for insulators, 0.12 for carbides, nitrides and borides, and about right for intermetallics. The spread misses errors that all variants share, as in NiO. VASP gives the energies, their parts, forces and stresses, and ASE makes the ensemble's members from the parts. Our own scripts step the structures to their minima, take differences between phases, and work out the members' spread and shares."}, "notes": ["Energies in BEEF-vdW, by VASP. Each spread is one standard deviation over its ensemble of functionals, with the structures and densities held.", "It wasn't set against any competing phase."], "structure": {"cell": {"a": 3.081}, "sites": [["Ti", "1a", 0, 0, 0], ["Os", "1b", 0.5, 0.5, 0.5]], "relaxed_in": "r²SCAN", "starting_structure": "a measured one from the Crystallography Open Database"}, "values": {"formation_energy_in_BEEF-vdW_in_eV_per_atom": -0.709, "spread_of_the_formation_energy_over_BEEF-vdW's_ensemble_in_eV_per_atom": 0.078}, "notes_on_the_results": {"notes": ["The crystal was relaxed again in BEEF-vdW, without spin, as its ground state had no moments, and its volume grew by 1.6%.", "Formation energy: −0.709 eV per atom, with a spread of 0.078, from hcp Ti (space group P6_3/mmc) and hcp Os (space group P6_3/mmc)."], "on_the_method": {"uncertainty_of_the_calculation": {"formation energy": "0.08 eV per atom"}}}, "run_times": {"this_calculation": ["VASP, BEEF-vdW single point (2 atoms, 256 k-points, light settings): 9 s on 16 vCPUs (Intel Xeon).", "The learned potential PET-OMat, finite-difference Hessian to precondition DFT's relaxation, 2 runs (2 atoms): 9 to 10 s each on 4 vCPUs (Intel Xeon).", "VASP, BEEF-vdW relaxation, 2 runs (2 atoms, 3 steps): 31 s (1,458 k-points) and 54 s (3,456 k-points) on 16 vCPUs (Intel Xeon).", "VASP, BEEF-vdW single point with its error ensemble, 3 runs (2 atoms): from 23 s (3,456 k-points) to 30 s (4,332 k-points) on 16 vCPUs, summing to 83 s.", "Together these used 48 vCPU-minutes."]}}